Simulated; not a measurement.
{"formula": "NbV2Ga3", "space_group": "Cmmm", "property": "relaxed structure and formation energy", "method": {"name": "r²SCAN", "program": "dft", "known_error": "On magnetic metals in our tests, it missed measured formation enthalpies by 0.08 eV per atom and volumes by 2% on average. Its competing phases and elements may have used any of our builds. Put on one zero, their energies agreed within 0.13 meV per atom in nine of ten, but about one magnetic run in fifty ended in another state."}, "notes": ["A learned potential took the relaxation's first steps, and DFT finished it. No distortion of lower symmetry was looked for, except any that an order of spins or orbitals brings, so the crystal may be unstable against one.", "The hull is built from a list of measured and predicted phases of these elements, in the same method. Most of those were relaxed by a learned potential and then loosely by DFT, which in a few left the potential's cell as it was.", "In our tests the cohesive energies of 22 transition metals missed by 0.4 eV per atom on average, and a compound carries its elements' errors in proportion.", "The states at the Fermi level are averaged over about 0.1 eV.", "A label such as Ga1 counts that element's sites, in the structure's order.", "The formation energy is relative to bcc Nb, bcc V and α-Ga.", "Our list of phases has no other structure of this formula, so none was compared."], "caution": "Some of these results are doubtful; see the notes after them.", "structure": {"cell": {"a": 3.901, "b": 11.525, "c": 3.983}, "sites": [["Nb", "2a", 0, 0, 0], ["V", "4i", 0, 0.3243, 0], ["Ga", "2c", 0.5, 0, 0.5], ["Ga", "4j", 0, 0.1691, 0.5]], "relaxed_in": "r²SCAN", "before_relaxation": {"source": "a calculated one from the Alexandria database", "space_group": "Cmmm", "cell": {"a": 3.885, "b": 11.392, "c": 4.054}, "sites": [["Nb", "2a", 0, 0, 0], ["V", "4i", 0, 0.324, 0], ["Ga", "2c", 0.5, 0, 0.5], ["Ga", "4j", 0, 0.17, 0.5]]}}, "values": {"formation_energy_eV_per_atom": -0.286, "energy_above_hull_meV_per_atom": 56, "cohesive_energy_eV_per_atom": 4.34, "band_gap_eV": 0.0, "states_at_fermi_level_per_eV_per_atom": 0.47, "unenhanced_sommerfeld_coefficient_mJ_per_K2_per_mol_of_atoms": 1.12, "density_g_per_cm3": 7.49, "volume_Å3_per_atom": 14.92, "magnetic_order": "antiferromagnetic", "kind_of_order_is_decided_in_this_method": true, "net_moment_μB_per_formula_unit": 0.0, "dimensions_of_bonding": 3, "is_polar": false, "nearest_neighbours_Å": {"V–V": 2.6, "V–Ga": 2.68, "Ga–Ga": 2.7, "Nb–Ga": 2.79}, "neighbours": {"Nb": "8 Ga at 2.79 Å and 4 V at 2.81 Å [cuboctahedron]", "V": "2 V at 2.60 Å, 8 Ga (2 at 2.68, 4 at 2.79 and 2 at 2.84 Å) and 2 Nb at 2.81 Å [cuboctahedron]", "Ga1": "4 Ga at 2.76 Å, 4 Nb at 2.79 Å and 4 V at 2.84 Å [cuboctahedron]", "Ga2": "6 V (2 at 2.68 and 4 at 2.79 Å), 4 Ga (2 at 2.70 and 2 at 2.76 Å) and 2 Nb at 2.79 Å [cuboctahedron]"}, "shortest_distances_of_other_pairs_Å": {"Nb–Nb": 3.9}, "lowest_mixture_of_other_formulas": [{"formula": "VGa", "space_group": "P4/mmm", "share_of_atoms": 0.593, "formation_energy_eV_per_atom": -0.301, "structure_is_by_analogy": true}, {"formula": "Nb3Ga2", "space_group": "P4/mbm", "share_of_atoms": 0.278, "formation_energy_eV_per_atom": -0.449, "structure_is_from": "the Materials Project"}, {"formula": "V2Ga5", "space_group": "P4/mbm", "share_of_atoms": 0.13, "formation_energy_eV_per_atom": -0.305, "structure_is_from": "the Materials Project"}], "energy_above_that_mixture_meV_per_atom": 56}, "notes_on_the_results": {"notes": ["Only some starts reach its moments, and DFT often gives such a metal moments that the real one lacks, so this one's may not be real."]}, "run_times": {"relaxation_and_ground_state": ["The learned potential PET-OMat, first guess at the structure, which DFT may not use (6 atoms): 9 s on 4 vCPUs (AMD EPYC).", "r²SCAN single point, 24 runs: from 10 s (6 atoms, 420 k-points, light settings) to 83 s (12 atoms, 240 k-points, spin-polarised, light settings) on 4 vCPUs (Intel Xeon), summing to 11 min.", "r²SCAN single point, 10 runs (spin-polarised): from 12 s (12 atoms, 320 k-points, light settings) to 53 s (24 atoms, 320 k-points) on 16 vCPUs, summing to 3.5 min.", "r²SCAN relaxation, 2 runs (6 atoms, 400 k-points): 21 s (5 steps) and 35 s (6 steps) on 4 vCPUs (Intel Xeon).", "r²SCAN relaxation, 4 runs: from 8 s (6 atoms, 972 k-points, 5 steps) to 60 s (24 atoms, 144 k-points, spin-polarised, 5 steps) on 16 vCPUs, summing to 2.3 min.", "r²SCAN single point with band energies (12 atoms, 640 k-points, bands at 192 k-points, spin-polarised): 30 s on 16 vCPUs (Intel Xeon).", "Together these used 2.5 vCPU-hours."]}}